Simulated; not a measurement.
{"formula": "NaHS3", "space_group": "P2_1", "property": "refractive index and optical absorption", "method": {"name": "r²SCAN by independent particles, moved to HSE06's gap, without excitons, local fields, phonons or spin–orbit coupling", "program": "dft", "known_error": "In our tests on 54 crystals with direct gaps over 1.2 eV, it missed the refractive index measured below the gap by 3% on average, while Abbe numbers were about a quarter too high, and absorption near the edge was often only half the measured."}, "notes": ["Local fields, which are strong in a molecule or a molecular ion, would lower the index most along its bonds, and can halve the birefringence.", "The onsets share the error of HSE06's gap. In our tests on 150 semiconductors to which it gave 1 to 4 eV, HSE06 missed the measured gap by 0.3 eV on average, and was up to about 1 eV too narrow in ionic ones.", "Coordinates of k are in the reciprocal axes of the conventional cell.", "The remaining notes are on the crystal's structure and ground state.", "The gap in r²SCAN is typically 20 to 30% too narrow, by our tests."], "values": {"refractive_index_at_long_wavelengths": 2.11, "electronic_permittivity": 4.45, "refractive_index_at_589_nm": 2.22, "refractive_index_at_589_nm_by_polarisation": {"at 6° from c": 2.02, "nearly perpendicular to the bc plane": 2.3, "along b": 2.33}, "birefringence_at_long_wavelengths": 0.247, "birefringence_at_589_nm": 0.311, "abbe_number": 12, "onset_of_direct_absorption_at_1_per_μm_eV": 2.9, "onset_above_band_gap_eV": 0.15, "onset_of_direct_absorption_at_10_per_μm_eV": 3.51, "direct_absorption_at_589_nm_per_μm": 0, "efficiency_of_an_ideal_solar_cell_0.5_μm_thick_by_direct_absorption_percent": 5.3}, "structure": {"cell": {"a": 4.736, "b": 9.595, "c": 4.62, "beta": 110.02}, "sites": [["Na", "2a", 0.2051, 0, 0.1305], ["H", "2a", 0.1452, 0.301, 0.4323], ["S", "2a", 0.0477, 0.7003, 0.5148], ["S", "2a", 0.398, 0.4384, 0.2655], ["S", "2a", 0.4305, 0.7615, 0.8706]], "relaxed_in": "r²SCAN", "starting_structure": "a calculated one from the Alexandria database"}, "ground_state": {"method": "r²SCAN", "program": "dft", "energy_above_hull_meV_per_atom": 39, "magnetic_order": "none"}, "notes_on_the_results": {"notes": ["Every transition is moved up by 0.78 eV, which makes the least direct gap 2.87 eV, as in HSE06. The band gap in HSE06 is 2.75 eV, and without phonons nothing is absorbed between the two.", "The transition across r²SCAN's least direct gap, at the zone-boundary point k = (0, 0, 0.5), is weak: its Kane energy 2|p|²/m is 0.45 eV, as a mean over polarisations. The first transition at that point whose mean Kane energy is 1 eV or more lies 1.30 eV higher.", "Some polarisation reaches 1 per μm at 2.87 eV, and at 3.21 eV all of them do, a spread of 0.34 eV. The first polarisation lies along b and the last nearly perpendicular to the ab plane, 90° apart.", "Up to 10 eV, the mean ε₂, smoothed by 0.1 eV, has peaks of 3.9 at 5.0 eV, 4.5 at 6.1 eV, 6.3 at 7.9 eV and 7.0 at 9.1 eV.", "Sunlight (AM1.5G) offers 3.5 mA/cm² above the band gap of 2.75 eV, of which a film 500 nm thick on a mirror, with no reflection at its front, absorbs 2.4 by direct transitions. With only the radiative loss of a perfect absorber with that gap, a film's efficiency would be 5.3%."]}, "run_times": {"this_property": ["HSE06 single point with band energies (10 atoms, 48 k-points, bands at 6 k-points): 12 s on 16 vCPUs (Intel Xeon).", "r²SCAN single point with independent-particle optics (10 atoms, 84 k-points, 67 bands, k·p interpolation between the k-points): 40 s on 4 vCPUs (Intel Xeon).", "r²SCAN single point with independent-particle optics (10 atoms, 84 k-points, 1 k-point for the optics, 17 empty bands): 16 s on 4 vCPUs (Intel Xeon).", "Together these used 6.9 vCPU-minutes."]}}